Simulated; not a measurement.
{"formula": "Ca3Zn3Ga2", "space_group": "Cmcm", "property": "Bader charges", "method": {"name": "r²SCAN, with Bader's analysis of the density", "program": "our DFT code", "known_error": "In our tests on over 100 crystals, our DFT code's and VASP's mean charges of an element differed by 0.01 e in the median, and by about 0.3 e at most, in perchlorates, where our DFT code's match a calculation with all the electrons."}, "notes": ["Sites are numbered by element in the order of the structure's list, and are given only where an element's atoms differ by 0.05 e or more.", "A Bader charge is not an oxidation state: in a salt it's usually smaller, and in an alloy it also counts how the atoms share the space.", "Our own script averages the atoms' charges, and gives any maximum of the density on a bond between two like atoms of a non-metal or metalloid to those atoms.", "Electrons between the atoms, as in an electride, count as an atom's unless the density has a maximum there."], "structure": {"cell": {"a": 4.461, "b": 10.629, "c": 14.92}, "sites": [["Ca", "4c", 0, 0.1117, 0.25], ["Ca", "8f", 0, 0.4022, 0.1033], ["Zn", "4c", 0, 0.8143, 0.25], ["Zn", "8f", 0, 0.1133, 0.0382], ["Ga", "8f", 0, 0.3028, 0.6008]], "relaxed_in": "r²SCAN", "starting_structure": "a calculated one from the Alexandria database"}, "values": {"mean_charges_e": {"Ca": 1.34, "Zn": -0.75, "Ga": -0.87}, "charges_of_unlike_sites_e": {"Zn1": -1.16, "Zn2": -0.55}, "mean_basin_volumes_Å3": {"Ca": 15.3, "Zn": 26.0, "Ga": 26.5}}, "ground_state": {"method": "r²SCAN", "program": "our DFT code", "energy_above_hull_meV_per_atom": 25, "magnetic_order": "none"}, "run_times": {"this_property": ["Our DFT code, r²SCAN single point with Bader charges (16 atoms, 288 k-points): 15 s on 16 vCPUs (AMD EPYC)."]}}